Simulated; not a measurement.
{"formula": "Ag2SnTe2S", "space_group": "Cmc2_1", "property": "spin–orbit splittings at the band edges", "method": {"name": "r²SCAN with spin–orbit coupling", "program": "dft", "known_error": "In our tests on 11 semiconductors with no atom heavier than tellurium, r²SCAN's split-off energies were typically 5% under the measured ones (in Carrier and Wei, arXiv:cond-mat/0403409), while its gaps are usually too narrow, and its spin splittings have had only one test against measurement (Sakano et al., arXiv:1205.3005)."}, "notes": ["The bands, and so the gap, were made self-consistent with spin–orbit coupling, with no atom moved.", "Coordinates of k are in the reciprocal axes of the conventional cell.", "The remaining notes are on the crystal's structure and ground state.", "r²SCAN+rVV10 puts Cu's and Ag's filled d levels too high, so such a compound's gap is typically 0.6 to 1.1 eV too narrow, and can close."], "caution": "Some of these results are doubtful; see the notes after them.", "structure": {"cell": {"a": 13.343, "b": 7.507, "c": 7.085}, "sites": [["Ag", "8b", 0.1448, 0.1743, 0], ["Sn", "4a", 0, 0.3425, 0.4975], ["Te", "8b", 0.1694, 0.1762, 0.6142], ["S", "4a", 0, 0.3503, 0.1368]], "relaxed_in": "r²SCAN+rVV10", "starting_structure": "a calculated one from the Alexandria database"}, "values": {"r²SCAN_gap_without_the_coupling_eV": 0.19, "r²SCAN_gap_with_the_coupling_eV": 0.15, "valence_top_at": "near k = (1, 0.17, 0)", "conduction_bottom_at": "near k = (0, 0.02, 0)", "valence_spin_splitting_meV": 21, "conduction_spin_splitting_meV": 65, "conduction_spin_splitting_coefficient_α_eV_Å": 2.0}, "ground_state": {"method": "r²SCAN+rVV10", "program": "dft", "energy_above_hull_meV_per_atom": 72, "magnetic_order": "none"}, "notes_on_the_results": {"notes": ["r²SCAN's gap with the coupling, 0.15 eV, is well under HSE06's with spin–orbit coupling, 0.52, which can make the spin splittings many times too large.", "Without the coupling, neither edge is a threefold level that lies clear of the other bands, so no split-off energy is given.", "Spins at the valence edge: the band's two branches lie 21 meV apart. The edge lies 0.140 Å⁻¹ from the zone-boundary point k = (1, 0, 0), where time reversal makes them meet, and 13 meV higher than the band there. Near that point they part by 2αk, with α of 0.15 eV Å along [1 0 0], 0.06 along [0 1 0], and next to nothing at right angles to both. But the edge lies in a direction in which they part far less, so it has been moved by something else, and no linear coefficient describes it.", "Spins at the conduction edge: the band's two branches lie 65 meV apart. The edge lies 0.017 Å⁻¹ from Γ, where time reversal makes them meet, and 20 meV lower than the band there. Near Γ they part by 2αk, with a linear coefficient α of 2.00 eV Å along [0 1 0], 1.18 along [1 0 0], and next to nothing at right angles to both. The spins circle round the point at right angles to k, in Rashba's pattern. Their component along any one axis makes up at most 78% of their squared length, with each direction of k weighted by its splitting squared. But the spin–orbit field that splits the branches keeps less to one axis than the spins do, since they follow it more fully along some axes than along others. The field's share, which is the largest α² over the sum of α² along α's three principal axes, is 74%, and counts as the overall share. Rashba's pattern makes up 91% of the spins' squared length, with the same weights."]}, "run_times": {"this_property": ["r²SCAN single point, 2 runs (12 atoms): 15 s (36 k-points) and 29 s (120 k-points) on 4 vCPUs (AMD EPYC).", "r²SCAN single point with band energies (12 atoms, 72 k-points, bands at 85 k-points): 23 s on 16 vCPUs (AMD EPYC).", "r²SCAN single point with band energies, 2 runs (12 atoms, 72 k-points): 23 s (bands at 4 k-points) and 27 s (bands at 12 k-points) on 4 vCPUs (AMD EPYC).", "r²SCAN+SOC single point with band energies (12 atoms, 48 k-points, with a search for the band edges over many further k-points): 85 s on 16 vCPUs (AMD EPYC).", "Together these used 35 vCPU-minutes."]}}